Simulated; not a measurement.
{"reaction": "[In(H₂O)₆]³⁺ + C₅H₈NO₂⁻ ⇌ [In(C₅H₈NO₂)(H₂O)₄]²⁺ + 2 H₂O", "what": "Binding of C₅H₈NO₂⁻, to give In(III) with 1 × L-prolinate, at a net charge of +2", "ligand": {"name": "L-prolinate", "as_a_neutral_molecule": "C₅H₉NO₂", "SMILES_without_its_movable_protons,_and_with_its_donors_numbered": "[O-:2]C(=[O:3])[C@@H]1CCC[NH:1]1"}, "about": "An equilibrium in water at 25 °C and infinite dilution, of the sort that decides what wet etches, cleans and polishes dissolve and keep in solution. A complex here has one central atom, and is given in its lowest form found, with whatever number of bound waters that has. Ions and ligands are crossed to fill series, so many of these species would really precipitate, polymerise or react further, or form too slowly to be seen, and none of that is considered.", "series": ["Binding of C₅H₈NO₂⁻, to give M(III) with 1 × L-prolinate, at a net charge of +2", "Binding of L, with a charge of −1, to give In(III) with 1 × L, at a net charge of +2", "Binding of C₅H₈NO₂⁻, to give In(III) with n × L-prolinate, at a net charge of +3 − n"], "method": {"solvent": "There are two models of the water, both inside a continuum. The fuller one gives each solute 12 explicit outer waters, beyond any that are bound to its centre. The other has no outer waters. The continuum has no hydrogen bonds, and hydrates small or highly charged ions too weakly, so without outer waters a reaction that neutralises charge is often too favourable by many powers of ten.", "structures": "The learned potential OrbMol-v2, with a cheap continuum and corrections from DFT, searched the number of bound waters, the donors, the protons' places, the shape and the conformation. The lowest forms were then relaxed in B3LYP-D4 by PySCF, in C-PCM water with SMD's radii, with def2-SVP on H to F, def2-TZVP on heavier atoms (less the main groups' f functions), and diffuse functions on N, chalcogens and halogens. They were ranked by their free energy in ωB97M-V, the main method, less 8 kJ/mol for each bound water, which is our estimate of its gain from outer waters. The lowest was given outer waters, as were any close second and any likely form with one or two more bound waters, which may last only among outer ones. The lowest of those was then taken, by that method and the potential's vibrations, or by DFT's own where those were in doubt. It's used in every method. The model with no outer waters uses the form from which that cluster was begun, which needn't be its own lowest. Except under its clusters, a species is described below as it is with no outer waters.", "outer_waters": "The learned potential searched about 250 arrangements of the outer waters on that form, and B3LYP-D4 relaxed the whole of the likeliest cluster in which the solute keeps its protons and ligands. Its vibrations are from one-sided differences of DFT's forces, less the potential's estimate of their anharmonic error. A solute X has the chemical potential of X(H₂O)₁₂, less that of (H₂O)₁₂ at a twelfth of the liquid's concentration. One minimum so stands for the liquid's many arrangements. Bound waters may come off as it relaxes, which leaves more than 12 outer ones, and those further ones are subtracted at water's own chemical potential. The solute's conformation isn't searched again among the waters, so it may keep an inner hydrogen bond that they would really open. A free ligand, or an ion with only water's ligands, usually has the mean of two or three independent searches. Any CCSD(T) value with outer waters is ωB97M-V's, plus what CCSD(T) changes in the reaction without them, in which each proton is for this counted as H₃O⁺ less H₂O. There is none if a species has another form among the waters.", "free_energies": "All methods share the terms for nuclear motion: a rigid rotor with B3LYP-D4's unscaled harmonic vibrations, from differences of its forces, with Grimme's free-rotor entropy for modes under about 100 cm⁻¹. Small imaginary wavenumbers, which waters' nearly free turns often give, count as real. The terms include the spin's multiplicity and the symmetry number, which for a complex and its clusters is that of its donors on the nearest ideal polyhedron, halved if it's chiral and its ligand isn't. A linear complex has the whole molecule's, if that is larger. Other forms, conformers and orbital degeneracy aren't counted. Solutes are at 1 mol/L, and water is the pure liquid.", "energies": "Final energies are single points by PySCF, in the def2-TZVPD basis with density fitting, in SMD's continuum of water at 25 °C, with SMD18's radii for Br and I and at least 2 Å for each metal. Elements past Kr have def2's scalar-relativistic core potentials, and there is no other relativity, no spin–orbit coupling and no counterpoise correction. The second continuum is C-PCM, with 1.2 times the van der Waals radii (1.32 Å for H, and at least 2.4 Å for metals) and no surface tensions. The values in a vacuum are on the same structures. There most ions with two or more negative charges don't bind their last electrons, which only the basis holds in. CCSD(T) is a composite estimate of its basis limit in a vacuum, with ωB97M-V's solvation energy added: Hartree–Fock in quadruple zeta, MP2's correlation extrapolated from triple and quadruple zeta (both by PySCF), and Psi4's DLPNO-CCSD(T) less its local MP2 in triple zeta, with its normal cut-offs, but for a tight one on pairs and looser ones on triples. The bases are jun-cc-pV(n+d)Z for H, B to F and Al to Cl, cc-pwCVnZ for the d block, and aug-cc-pwCVnZ less its highest diffuse shell for the heavier p block, with core potentials from Cu on. The d block's outer cores and the heavier p block's d shells are correlated, and other cores are frozen. On 14 small reactions of ours, the local approximation was 0.014 eV (0.6% of their mean size) from canonical CCSD(T) on average, and at most 0.04 eV (3%), and bound every complex a little too weakly.", "water": "With outer waters, a water molecule's chemical potential is the step from (H₂O)₁₂ to (H₂O)₁₃, by the means of about 16 searches of each. Without them, it's that of one molecule in the continuum, at 55.34 mol/L.", "properties": "Charges, spins and Wiberg's bond orders are of ωB97M-V's orbitals in SMD, in intrinsic atomic orbitals that are built on the free atoms' Hartree–Fock orbitals. The frontier levels are that calculation's too, where the lowest empty one is often a diffuse state, and the dipole is about the centre of mass.", "tests": "Of 464 species that were searched again with twice the starts, 13 came out over 14 kJ/mol lower with outer waters, which is 2.5 powers of ten in a constant, and 13 as much higher. The largest fall was 25 kJ/mol. Of 925 searches of outer waters on ions that had several, 1 ended over 25 kJ/mol above their middle one, or the lower of two. Such a stray is left out, but wouldn't be noticed in a complex with a ligand, which nearly always has only one. In 189 reactions with no outer waters, ωB97M-V/def2-QZVPPD was 2.9 kJ/mol from the main method on average (4.2% of their free energies' mean size). In 189 reactions with no outer waters, ωB97M-V by Psi4 was 0.9 kJ/mol from the main method on average (1.3% of their free energies' mean size).", "runs": "The runs below include those on rival forms, whose warnings needn't apply to the forms that are used."}, "results": [{"model": "with 12 outer waters", "equation": "[In(H₂O)₆]³⁺ + C₅H₈NO₂⁻ ⇌ [In(C₅H₈NO₂)(H₂O)₄]²⁺ + 2 H₂O", "known_error": "Against 553 binding constants that were measured, or follow from measured constants, ωB97M-V's values with 12 outer waters were 2.5 powers of ten off on average (50% of their mean size), with a mean error of +1.8. The other methods' average misses were: PBE0-D3(BJ) 3.3, r²SCAN-D4 2.9, CCSD(T) 2.5 (on 131). Between like-charged cases that differ only in the ion or the ligand, the 2741 changes were off by 67% of their measured mean size, and 92% of the 1754 of a power of ten or more had the right sign. Within one oxidation state, the 2708 changes were off by 67% of their measured mean size, and 92% of the 1736 of a power of ten or more had the right sign. The check of ωB97M-V, whose marks were 2 powers of ten, 50% and 85%, was missed. For the 172 with a ligand that we class, like this one, as binding by two donors, the mean error was +2.3, with a standard deviation of 1.8. For the 51 with this case's charges, the mean error was +0.3, with a standard deviation of 2.1. For the 17 with this ion, the mean error was +0.4, with a standard deviation of 2.4. Too few have this ligand to give an error for those.", "scatter": "Independent searches of one solute's outer waters scatter by about 6 kJ/mol, which here is a standard deviation of about 1.4 in the value.", "log₁₀ K of binding": {"ωB97M-V": 10.2, "PBE0-D3(BJ)": 10.5, "r²SCAN-D4": 9.5, "CCSD(T)": 12.3}, "agreement": "The 4 methods agree in sign, and span 2.8, or 27% of ωB97M-V's value. They share the structures and the model of the water, whose errors aren't in that spread."}, {"model": "with no outer waters", "equation": "[In(H₂O)₆]³⁺ + C₅H₈NO₂⁻ ⇌ [In(C₅H₈NO₂)(H₂O)₄]²⁺ + 2 H₂O", "known_error": "Against 553 binding constants that were measured, or follow from measured constants, ωB97M-V's values with no outer waters were 9.3 powers of ten off on average (185% of their mean size), with a mean error of +9.3. The other methods' average misses were: PBE0-D3(BJ) 10.0, r²SCAN-D4 10.1, LC-ωPBE-D3(BJ) 10.4, CCSD(T) 9.1 (on 188). Between like-charged cases that differ only in the ion or the ligand, the 2741 changes were off by 121% of their measured mean size, and 93% of the 1754 of a power of ten or more had the right sign. Within one oxidation state, the 2708 changes were off by 120% of their measured mean size, and 93% of the 1736 of a power of ten or more had the right sign. The check of ωB97M-V, whose marks were 2 powers of ten, 50% and 85%, was missed. For the 172 with a ligand that we class, like this one, as binding by two donors, the mean error was +9.8, with a standard deviation of 4.6. For the 51 with this case's charges, the mean error was +10.5, with a standard deviation of 5.4. For the 17 with this ion, the mean error was +11.2, with a standard deviation of 5.1. Too few have this ligand to give an error for those.", "log₁₀ K of binding": {"ωB97M-V": 19.0, "PBE0-D3(BJ)": 20.0, "r²SCAN-D4": 19.0, "LC-ωPBE-D3(BJ)": 20.5, "CCSD(T)": 21.0}, "agreement": "The 5 methods agree in sign, and span 2.0, or 11% of ωB97M-V's value. They share the structures and the model of the water, whose errors aren't in that spread.", "in_another_continuum": {"ωB97M-V in C-PCM": 27.5}}], "free_energy's_parts_kJ_per_mol": {"ωB97M-V energy in a vacuum": -1278.7, "ωB97M-V SMD solvation": 1173.8, "B3LYP-D4 nuclear motion, with spin and symmetry": -3.6, "total with no outer waters": -108.4, "ωB97M-V change to the model with outer waters": 50.0, "total with 12 outer waters": -58.4}, "species": [{"species": "[In(H₂O)₆]³⁺", "spin": "singlet", "coordination_number": 6, "shape": "octahedral", "bonds_to_the_centre": [{"donor": "H₂O", "B3LYP-D4_lengths_Å": [2.191, 2.192, 2.193, 2.193, 2.197, 2.199], "ωB97M-V_bond_orders": [0.33, 0.33, 0.33, 0.33, 0.33, 0.33]}], "ωB97M-V_charges_e": {"In": 1.79, "H₂O, on average": 0.2}, "most_positive_proton": {"on": "O", "ωB97M-V_charge_e": 0.451, "B3LYP-D4_bond_length_Å": 0.974}, "ωB97M-V_levels_eV": {"highest filled": -13.05, "lowest empty": -0.287}, "ωB97M-V_dipole_D": 6.04, "ωB97M-V_SMD_solvation_energy_kJ_per_mol": -1974.4, "CCSD_T1_diagnostic": 0.0109, "B3LYP-D4_zero_point_energy_kJ_per_mol": 389.9, "symmetry_number": 24, "searched": {"relaxations by the learned potential": 264, "constitutions ranked by DFT": 9, "forms that DFT began to relax": 6}, "other_forms": [{"form": "[In(H₂O)₇]³⁺", "spin": "singlet", "shape": "capped trigonal prismatic", "donors": {"H₂O": 7}, "free_energy_above_it_with_no_outer_waters_kJ_per_mol": {"ωB97M-V": 15.3, "PBE0-D3(BJ)": 21.7, "r²SCAN-D4": 11.4, "LC-ωPBE-D3(BJ)": 23.9}}, {"form": "[In(H₂O)₈]³⁺", "spin": "singlet", "shape": "square antiprismatic", "donors": {"H₂O": 8}, "free_energy_above_it_with_no_outer_waters_kJ_per_mol": {"ωB97M-V": 23.5, "PBE0-D3(BJ)": 35.5, "r²SCAN-D4": 18.6, "LC-ωPBE-D3(BJ)": 40.1}}], "forms_compared_with_outer_waters": {"about": "Each is from its own search, and as DFT left it. Their free energies are by ωB97M-V and the learned potential's vibrations, and are unsure by about 10 kJ/mol. ", "forms": [{"form": "[In(H₂O)₆]³⁺", "spin": "singlet", "shape": "octahedral", "donors": {"H₂O": 6}, "free_energy_kJ_per_mol": 0}, {"form": "[In(H₂O)₈]³⁺", "spin": "singlet", "shape": "dodecahedral", "donors": {"H₂O": 8}}]}, "its_clusters_with_outer_waters": [{"hydrogen_bonds_given_to_the_outer_waters": 12, "hydrogen_bonds_taken_from_them": 3, "ωB97M-V_charge_on_them_e": 0.91, "B3LYP-D4_bonds_to_the_centre_Å": {"H₂O": [2.196, 2.199, 2.2, 2.203, 2.204, 2.215]}, "ωB97M-V_chemical_potential_less_that_with_no_outer_waters_kJ_per_mol": -68.6}, {"hydrogen_bonds_given_to_the_outer_waters": 12, "hydrogen_bonds_taken_from_them": 2, "ωB97M-V_charge_on_them_e": 0.98, "B3LYP-D4_bonds_to_the_centre_Å": {"H₂O": [2.168, 2.185, 2.198, 2.198, 2.219, 2.233]}, "ωB97M-V_chemical_potential_less_that_with_no_outer_waters_kJ_per_mol": -74.7}]}, {"species": "C₅H₈NO₂⁻", "spin": "singlet", "most_positive_proton": {"on": "N", "ωB97M-V_charge_e": 0.29, "B3LYP-D4_bond_length_Å": 1.019}, "ωB97M-V_most_negative_donor's_charge_e": -0.79, "ωB97M-V_levels_eV": {"highest filled": -8.525, "lowest empty": 1.207}, "ωB97M-V_dipole_D": 11.22, "ωB97M-V_SMD_solvation_energy_kJ_per_mol": -295.2, "CCSD_T1_diagnostic": 0.0141, "B3LYP-D4_zero_point_energy_kJ_per_mol": 343.4, "symmetry_number": 1, "searched": {"relaxations by the learned potential": 176, "constitutions ranked by DFT": 1, "forms that DFT began to relax": 3}, "its_clusters_with_outer_waters": [{"hydrogen_bonds_given_to_the_outer_waters": 0, "hydrogen_bonds_taken_from_them": 6, "ωB97M-V_charge_on_them_e": -0.45, "ωB97M-V_chemical_potential_less_that_with_no_outer_waters_kJ_per_mol": -16.0}, {"hydrogen_bonds_given_to_the_outer_waters": 0, "hydrogen_bonds_taken_from_them": 6, "ωB97M-V_charge_on_them_e": -0.45, "ωB97M-V_chemical_potential_less_that_with_no_outer_waters_kJ_per_mol": -12.0}, {"hydrogen_bonds_given_to_the_outer_waters": 0, "hydrogen_bonds_taken_from_them": 7, "ωB97M-V_charge_on_them_e": -0.48, "ωB97M-V_chemical_potential_less_that_with_no_outer_waters_kJ_per_mol": -19.4}]}, {"species": "[In(C₅H₈NO₂)(H₂O)₄]²⁺", "spin": "singlet", "coordination_number": 6, "shape": "octahedral", "opposite_each_other": ["H₂O and H₂O", "H₂O and amine N of C₅H₈NO₂", "H₂O and carboxyl O of C₅H₈NO₂"], "bonds_to_the_centre": [{"donor": "carboxyl O of C₅H₈NO₂", "B3LYP-D4_lengths_Å": [2.132], "ωB97M-V_bond_orders": [0.4]}, {"donor": "amine N of C₅H₈NO₂", "B3LYP-D4_lengths_Å": [2.229], "ωB97M-V_bond_orders": [0.39]}, {"donor": "H₂O", "B3LYP-D4_lengths_Å": [2.211, 2.22, 2.239, 2.243], "ωB97M-V_bond_orders": [0.32, 0.31, 0.3, 0.3]}], "ωB97M-V_charges_e": {"In": 1.66, "C₅H₈NO₂": -0.42, "H₂O, on average": 0.19}, "most_positive_proton": {"on": "O", "ωB97M-V_charge_e": 0.447, "B3LYP-D4_bond_length_Å": 0.974}, "ωB97M-V_levels_eV": {"highest filled": -10.255, "lowest empty": 0.009}, "ωB97M-V_dipole_D": 22.02, "ωB97M-V_SMD_solvation_energy_kJ_per_mol": -1034.2, "CCSD_T1_diagnostic": 0.0134, "B3LYP-D4_zero_point_energy_kJ_per_mol": 615.1, "symmetry_number": 1, "searched": {"relaxations by the learned potential": 220, "constitutions ranked by DFT": 32, "forms that DFT began to relax": 9}, "other_forms": [{"form": "[In(C₅H₉NO₂)(OH)(H₂O)₄]²⁺", "spin": "singlet", "shape": "octahedral", "donors": {"carboxyl O of C₅H₉NO₂": 1, "H₂O": 4, "OH": 1}, "the_ligands'_movable_protons_are_on": {"amine N": 1}, "free_energy_above_it_with_no_outer_waters_kJ_per_mol": {"ωB97M-V": 2.9, "PBE0-D3(BJ)": 2.5, "r²SCAN-D4": -6.2, "LC-ωPBE-D3(BJ)": 8.1}}, {"form": "[In(C₅H₉NO₂)(OH)(H₂O)₅]²⁺", "spin": "singlet", "shape": "pentagonal bipyramidal", "donors": {"carboxyl O of C₅H₉NO₂": 1, "H₂O": 5, "OH": 1}, "the_ligands'_movable_protons_are_on": {"amine N": 1}, "free_energy_above_it_with_no_outer_waters_kJ_per_mol": {"ωB97M-V": 22.8, "PBE0-D3(BJ)": 27.6, "r²SCAN-D4": 12.5, "LC-ωPBE-D3(BJ)": 34.9}}], "B3LYP-D4_harmonic_wavenumbers_cm⁻¹": "36 40 54 64 71 94 104 117 123 127 133 147 152 175 201 228 253 298 305 335 347 356 378 456 467 499 502 507 524 573 618 638 661 675 682 711 803 846 876 902 929 940 971 1047 1054 1062 1104 1191 1198 1245 1262 1301 1311 1341 1352 1381 1403 1448 1457 1479 1576 1579 1580 1586 1658 3065 3073 3075 3107 3127 3140 3145 3507 3715 3721 3723 3724 3787 3796 3796 3800", "B3LYP-D4_atoms_Å": "In 0.000 0.000 0.000; O 0.822 3.092 -2.647; C 0.457 2.360 -1.722; O 0.751 1.103 -1.662; C -0.415 2.985 -0.614; C 0.274 4.174 0.091; C 0.819 3.563 1.385; C -0.296 2.610 1.796; N -0.777 2.031 0.491; H -1.337 3.300 -1.122; H -0.478 4.942 0.323; H 1.046 4.632 -0.540; H 1.749 3.005 1.190; H 1.025 4.312 2.162; H 0.023 1.809 2.475; H -1.130 3.156 2.261; H -1.794 1.926 0.522; O 0.832 -1.905 -0.753; O 1.929 0.113 1.139; O -0.843 -1.048 1.766; O -1.897 -0.599 -1.028; H 0.190 -2.630 -0.854; H 1.569 -2.265 -0.230; H 2.516 0.831 0.842; H 1.818 0.241 2.097; H -1.019 -0.473 2.533; H -0.293 -1.779 2.101; H -1.869 -0.526 -1.998; H -2.216 -1.498 -0.834", "forms_compared_with_outer_waters": {"about": "Each is from its own search, and as DFT left it. Their free energies are by ωB97M-V and the learned potential's vibrations, and are unsure by about 10 kJ/mol. ", "forms": [{"form": "[In(C₅H₈NO₂)(H₂O)₄]²⁺", "spin": "singlet", "shape": "octahedral", "donors": {"carboxyl O of C₅H₈NO₂": 1, "amine N of C₅H₈NO₂": 1, "H₂O": 4}, "free_energy_kJ_per_mol": 0}, {"form": "[In(C₅H₉NO₂)(OH)(H₂O)₄]²⁺", "spin": "singlet", "shape": "octahedral", "donors": {"carboxyl O of C₅H₉NO₂": 1, "H₂O": 4, "OH": 1}, "the_ligands'_movable_protons_are_on": {"amine N": 1}, "free_energy_kJ_per_mol": 4}, {"form": "[In(C₅H₉NO₂)(OH)(H₂O)₅]²⁺", "spin": "singlet", "shape": "pentagonal bipyramidal", "donors": {"carboxyl O of C₅H₉NO₂": 1, "H₂O": 5, "OH": 1}, "the_ligands'_movable_protons_are_on": {"amine N": 1}, "free_energy_kJ_per_mol": 24}]}, "its_clusters_with_outer_waters": [{"hydrogen_bonds_given_to_the_outer_waters": 7, "hydrogen_bonds_taken_from_them": 2, "ωB97M-V_charge_on_them_e": 0.56, "B3LYP-D4_bonds_to_the_centre_Å": {"carboxyl O of C₅H₈NO₂": [2.176], "amine N of C₅H₈NO₂": [2.255], "H₂O": [2.172, 2.192, 2.215, 2.218]}, "ωB97M-V_chemical_potential_less_that_with_no_outer_waters_kJ_per_mol": -55.6}], "the_first_cluster's_B3LYP-D4_atoms_Å": "In 0.000 0.000 0.000; O 1.035 3.167 -2.533; C 0.490 2.428 -1.700; O 0.548 1.145 -1.767; C -0.343 3.056 -0.570; C 0.326 4.271 0.094; C 1.038 3.657 1.301; C 0.024 2.635 1.804; N -0.619 2.096 0.552; H -1.297 3.325 -1.048; H -0.451 4.975 0.427; H 0.994 4.799 -0.597; H 1.965 3.153 0.985; H 1.294 4.394 2.075; H 0.471 1.819 2.385; H -0.753 3.117 2.414; H -1.629 2.039 0.695; O 0.612 -1.830 -1.093; O 2.089 0.288 0.597; O -0.407 -0.852 1.956; O -2.033 -0.541 -0.692; H -0.143 -2.352 -1.414; H 1.241 -2.481 -0.657; H 2.689 0.096 -0.178; H 2.438 -0.225 1.375; H -1.368 -1.062 2.132; H 0.117 -1.691 2.143; H -2.051 -0.634 -1.686; H -2.214 -1.457 -0.350; O -2.274 -3.132 0.136; H -2.160 -3.445 -0.798; H -1.425 -3.324 0.566; O 3.497 1.961 -3.115; H 2.610 2.382 -3.023; H 3.581 1.754 -4.058; O -1.949 -3.655 -2.504; H -1.935 -2.754 -2.907; H -1.158 -4.105 -2.837; O 4.543 -2.144 0.393; H 4.218 -1.751 1.231; H 4.415 -1.440 -0.274; O -0.127 -4.854 4.023; H -0.793 -5.388 3.561; H 0.479 -5.504 4.412; O 2.260 -3.542 0.047; H 3.160 -3.119 0.124; H 2.385 -4.384 -0.415; O 3.100 -1.174 2.604; H 3.305 -0.763 3.457; H 2.404 -1.853 2.773; O 0.478 -0.165 -4.144; H 1.130 -0.882 -4.144; H 0.649 0.338 -3.312; O -1.951 -1.031 -3.330; H -1.082 -0.730 -3.710; H -2.639 -0.708 -3.931; O 3.553 -0.285 -1.569; H 2.974 -0.911 -2.032; H 3.564 0.524 -2.145; O -2.981 -1.460 2.337; H -3.166 -1.908 3.176; H -3.065 -2.152 1.652; O 1.066 -2.970 2.443; H 1.422 -3.368 1.616; H 0.669 -3.694 2.985"}], "run_times": ["a search by a learned potential (OrbMol-v2, with a cheap continuum), with single points by B3LYP-D4 in C-PCM water in PySCF, 3 runs (3 to 25 atoms): 18 to 179 s each on 8 vCPUs (AMD EPYC).", "relaxation of the likeliest forms by B3LYP-D4 in C-PCM water, in PySCF, 2 runs (19 to 25 atoms): 99 to 591 s each on 8 vCPUs (AMD EPYC, Intel Xeon).", "a search by a learned potential (OrbMol-v2, with a cheap continuum), with single points and forces by B3LYP-D4 in C-PCM water in PySCF (25 atoms): 411 s on 8 vCPUs (AMD EPYC).", "relaxation of the likeliest forms by B3LYP-D4 in C-PCM water, in PySCF, 2 runs (3 to 16 atoms): 17 to 115 s each on 4 vCPUs (AMD EPYC).", "vibrations by B3LYP-D4 in C-PCM water, in PySCF (3 atoms): 5 s on 4 vCPUs (AMD EPYC).", "def2-TZVPD single points in PySCF, in four functionals in SMD water, and in ωB97M-V also in C-PCM and a vacuum, 7 runs (3 to 25 atoms): 11 to 590 s each on 4 vCPUs (AMD EPYC, Intel Xeon).", "vibrations by B3LYP-D4 in C-PCM water, in PySCF, 7 runs (16 to 32 atoms): 117 to 1,621 s each on 16 vCPUs (AMD EPYC, Intel Xeon).", "a search of outer waters by a learned potential (OrbMol-v2, with a cheap continuum), 11 runs (52 to 71 atoms): 778 to 1,920 s each on 32 vCPUs (AMD EPYC, Intel Xeon).", "relaxation with outer waters by B3LYP-D4 in C-PCM water, in PySCF, 7 runs (52 to 61 atoms): 549 to 1,228 s each on 16 vCPUs (AMD EPYC, Intel Xeon).", "def2-TZVPD single points in PySCF, in three functionals in SMD water, 5 runs (52 to 55 atoms): 971 to 1,727 s each on 16 vCPUs (AMD EPYC, Intel Xeon).", "def2-TZVPD single points in PySCF, in three functionals in SMD water, 4 runs (61 to 68 atoms): 846 to 1,812 s each on 32 vCPUs (AMD EPYC, Intel Xeon).", "vibrations with outer waters by B3LYP-D4 in C-PCM water, in PySCF, 14 runs (52 to 65 atoms): 1,234 to 4,055 s each on 32 vCPUs (AMD EPYC, Intel Xeon).", "a search by a learned potential (OrbMol-v2, with a cheap continuum), with single points and forces by B3LYP-D4 in C-PCM water in PySCF (35 atoms): 869 s on 16 vCPUs (AMD EPYC).", "relaxation of the likeliest forms by B3LYP-D4 in C-PCM water, in PySCF, 2 runs (32 to 35 atoms): 460 to 1,360 s each on 16 vCPUs (AMD EPYC).", "def2-TZVPD single points in PySCF, in four functionals in SMD water, and in ωB97M-V also in C-PCM and a vacuum, 5 runs (29 to 35 atoms): 696 to 1,320 s each on 8 vCPUs (AMD EPYC, Intel Xeon).", "vibrations by B3LYP-D4 in C-PCM water, in PySCF (35 atoms): 1,190 s on 32 vCPUs (AMD EPYC).", "a search for forms with more bound waters by a learned potential (OrbMol-v2, with a cheap continuum), with single points by B3LYP-D4 in C-PCM water in PySCF (35 atoms): 89 s on 8 vCPUs (Intel Xeon).", "relaxation with outer waters by B3LYP-D4 in C-PCM water, in PySCF, 4 runs (65 to 71 atoms): 871 to 1,610 s each on 32 vCPUs (AMD EPYC, Intel Xeon).", "def2-TZVPD single points in PySCF, in three functionals in SMD water, 2 runs (71 atoms): 1,154 to 1,542 s each on 60 vCPUs (AMD EPYC, Intel Xeon)."]}